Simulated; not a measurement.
{"formula": "HfNi5Pt6", "space_group": "Cmmm", "property": "magnetocrystalline anisotropy and orbital moments", "method": {"name": "r²SCAN with spin–orbit coupling, in the projected form, by second variation, summed by tetrahedra", "program": "dft", "known_error": "On 20 ferromagnetic metals in our tests, given their measured structures and orders, it had the measured easy direction for 16 and the anisotropy constant within a factor of two for 10, but another order can reverse its sign. r²SCAN has no unique form for spins that can tilt. On 60 random magnets with small cells, in the DFT code but with smearing, older PAW data and coarser k-meshes, the spin–orbit part in its multicollinear form, which we trust less, differed from the projected form's by a median of 21%, and had the other sign for 6. In the projected form, second variation came within 10% of self-consistent runs for 56 of the 58 of those that had both."}, "notes": ["The anisotropy field is 2K/M, the magnetic hardness is √(K/μ₀M²), and the bound on the energy product is for a coercivity as large as that field.", "With so heavy an element, second variation can be a third off a self-consistent result.", "The anisotropy is for 0 K, and includes the dipolar energy. We haven't tested the orbital moments against measurements.", "An element's sites are numbered as they come in the structure.", "The remaining notes are on the crystal's structure and ground state.", "r²SCAN can give a metal moments that are too large, or that the real one lacks, and can choose the wrong order."], "structure": {"cell": {"a": 3.876, "b": 11.583, "c": 7.388}, "sites": [["Hf", "2a", 0, 0, 0], ["Ni", "2d", 0, 0, 0.5], ["Ni", "4i", 0, 0.3282, 0], ["Ni", "4j", 0, 0.3403, 0.5], ["Pt", "4l", 0, 0.5, 0.256], ["Pt", "8n", 0, 0.1696, 0.2576]], "relaxed_in": "r²SCAN", "starting_structure": "a calculated one from the Alexandria database"}, "values": {"anisotropy_constant_MJ_per_m3": 3.33, "anisotropy_energy_meV_per_magnetic_atom": 0.69, "easy_axis": "a", "hard_axis": "b", "direction_is_clear_of_the_k_point_error": true, "anisotropy_field_T": 23, "magnetic_hardness_parameter": 5.53, "bound_on_the_energy_product_kJ_per_m3": 27, "spin_magnetisation_T": 0.37, "orbital_moments_μB": {"spins along a": {"Hf": -0.012, "Ni1": 0.027, "Ni2": 0.009, "Ni3": 0.026, "Pt1": 0.069, "Pt2": 0.062}, "spins along c": {"Hf": -0.016, "Ni1": 0.065, "Ni2": 0.017, "Ni3": 0.054, "Pt1": 0.053, "Pt2": 0.057}}}, "ground_state": {"method": "r²SCAN", "program": "dft", "energy_above_hull_meV_per_atom": 64, "magnetic_order": "ferromagnetic"}, "notes_on_the_results": {"notes": ["Spin–orbit coupling is added to the collinear state by second variation. In r²SCAN the spin moments within atomic spheres are Hf −0.07, Ni1 0.97, Ni2 0.77, Ni3 0.97, Pt1 0.19, Pt2 0.24 μB.", "The easiest direction is a. Spins along c cost 0.69 meV per magnetic atom more, and along b, the hardest, 0.88. The barrier between the first two is K = 3.33 MJ/m³, to within about 0.13 from the k-points and how they are summed.", "In meV per magnetic atom, the energy along c less that along a is made of +0.63 from spin–orbit coupling in second variation with smearing, +0.05 from removing the smearing and +0.00 from the dipolar fields between the atoms (without a sample's shape). Half the change in each element's spin–orbit energy is Hf +0.01, Ni −0.48, Pt +1.14. That splits what two elements cause together equally between them, and would add up to the first part if second order were exact.", "Orbital moments are means over a site's atoms, projected on orthogonalised (Löwdin) atomic orbitals, in second variation, and positive where parallel to the atom's spin.", "The dipolar part is summed over the spin density of the run without spin–orbit coupling. It leaves out each atom's field on itself, taking an atom to be all the points that lie nearest to it.", "In its projected form, r²SCAN sees the spin density only along the direction that is being tested, so a tilt of the spins away from that direction has no exchange field.", "By the DFT code's own check, the state without spin–orbit coupling may be unstable. No lower one was sought, and it could have another anisotropy.", "The finest k-mesh has 8,100 points. The directions' energies are summed on it by tetrahedra, which have no smearing but converge more slowly with the k-mesh. The density, the spin and orbital moments and the elements' shares have a Gaussian smearing of 0.1 eV. The PAW data and the cutoff, of 627 eV, are the defaults of the DFT code."]}, "run_times": {"this_property": ["r²SCAN single point (12 atoms, 300 k-points, spin-polarised): 56 s on 8 vCPUs (Intel Xeon).", "NumPy and SciPy, dipolar sum over the spin density: 6 s on 8 vCPUs (Intel Xeon).", "r²SCAN single point with force-theorem magnetic anisotropy, continued from the converged state, 2 runs (12 atoms, 300 k-points, spin-polarised): 6.1 min (2,400-point k-mesh for the non-self-consistent bands) and 13 min (8,100-point k-mesh for the non-self-consistent bands) on 8 vCPUs (Intel Xeon).", "Together these used 2.7 vCPU-hours."]}}